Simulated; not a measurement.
{"formula": "LaB2O4Cl", "space_group": "P-1", "property": "effective masses", "method": {"name": "r²SCAN without spin–orbit coupling or phonons, as the bare bands' conductivity masses, averaged over each edge's carriers at 300 K", "program": "The DFT code and BoltzTraP2 26.3.1"}, "notes": ["A carrier's mass is the harmonic mean over directions.", "The distance to the next band is the least at one k-point, among the states within 0.1 eV of the edge.", "A density-of-states mass gives the effective density of states at 300 K, and can lie under the conductivity mass where a band isn't parabolic.", "Values are capped at 50 mₑ. A heavier mass is only rough, and the interpolation's noise can make it far too light.", "Coordinates of k are in the reciprocal axes of the conventional cell.", "The remaining notes are on the crystal's structure and ground state.", "The gap in r²SCAN is typically 20 to 30% too narrow, by our tests."], "caution": "Some of these results are doubtful; see the notes after them.", "values": {"electron_mass_mₑ": "over 50", "electron_masses_by_direction_mₑ": {"at 3° from c": 36, "at 14° from the normal to the bc plane": "over 50", "at 15° from b": "over 50"}, "electron_density_of_states_mass_mₑ": 44, "effective_density_of_conduction_states_at_300_K_per_cm3": 7.3e+21, "conduction_bottom_at": "Γ", "distance_to_the_next_conduction_band_eV": 0.0, "hole_mass_mₑ": 2.6, "hole_masses_by_direction_mₑ": {"at 8° from the normal to the ac plane": 0.98, "along a": 9.1, "normal to the ab plane": "over 50"}, "hole_density_of_states_mass_mₑ": 6.3, "effective_density_of_valence_states_at_300_K_per_cm3": 4e+20, "valence_top_at": "zone-boundary point k = (0, 0, 0.5)", "distance_to_the_next_valence_band_eV": 0.33}, "structure": {"cell": {"a": 4.238, "b": 6.629, "c": 8.203, "alpha": 82.04, "beta": 89.29, "gamma": 72.12}, "sites": [["La", "2i", 0.2137, 0.0321, 0.2219], ["B", "2i", 0.1662, 0.3502, 0.8539], ["B", "2i", 0.4368, 0.4378, 0.1919], ["O", "2i", 0.0992, 0.4649, 0.1756], ["O", "2i", 0.1617, 0.1547, 0.9201], ["O", "2i", 0.366, 0.7626, 0.7926], ["O", "2i", 0.4773, 0.3752, 0.8199], ["Cl", "2i", 0.1479, 0.2028, 0.543]], "relaxed_in": "r²SCAN", "starting_structure": "a measured one from the Crystallography Open Database"}, "ground_state": {"method": "r²SCAN", "program": "dft", "energy_above_hull_meV_per_atom": 0, "magnetic_order": "none"}, "notes_on_the_results": {"notes": ["Electrons, whose edge lies at Γ: 35.9 mₑ at 3° from c, 85 at 14° from the normal to the bc plane and 130 at 15° from b, with a harmonic mean of 63. Their density-of-states mass, with all bands and valleys, is 43.8 mₑ. At the edge's own wavevector, the next band lies 0.03 eV higher. Among the states within 0.1 eV of the edge, that vertical distance falls to zero.", "The valence band comes within 0.02 eV of its top at Γ too.", "Holes, whose edge lies at the zone-boundary point k = (0, 0, 0.5): 0.98 mₑ at 8° from the normal to the ac plane, 9.12 along a and 120 normal to the ab plane, with a harmonic mean of 2.64. Their band comes within 0.02 eV of that edge at Γ, where the gap counts as direct. Their density-of-states mass, with all bands and valleys, is 6.31 mₑ. At the edge's own wavevector, the next band lies 0.45 eV lower. Among the states within 0.1 eV of the edge, that vertical distance falls to about 0.33 eV.", "HSE06 puts the conduction bottom at zone-boundary point k = (0, 0, 0.5), so the electrons' masses may differ from these.", "With spin–orbit coupling the conduction bottom is at a point near k = (0.22, 0.42, −0.19), so the electrons' masses may differ from these."], "on_the_method": {"known_error": "We have no test on bands as narrow as its electrons', whose masses depend strongly on the functional, and whose real carriers often hop as small polarons, while in our tests the holes' masses of nine semiconductors were 13% off HSE06's."}}, "run_times": {"this_property": ["r²SCAN single point with band energies, 5 runs (16 atoms, 48 k-points): from 10 s (bands at 133 k-points) to 19 s (bands at 320 k-points) on 16 vCPUs (AMD EPYC), summing to 68 s.", "r²SCAN single point with band energies (16 atoms, 48 k-points, bands at 1 k-point): 8 s on 4 vCPUs (AMD EPYC).", "BoltzTraP2, band interpolation and Boltzmann transport (16 atoms, 17 bands, 655 irreducible k-points): 14 s on 4 vCPUs (Intel Xeon).", "Together these used 20 vCPU-minutes."]}}